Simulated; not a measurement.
{"formula": "Eu2ZnGe2OS6", "space_group": "P-42_1m", "property": "relaxed structure and ground state", "method": {"name": "vdW-DF-cx", "program": "VASP 6.6.1", "in_general": "The crystal is relaxed with density functional theory in VASP, a plane-wave PAW code, using vdW-DF-cx, a nonlocal van der Waals functional, with spin. DFT starts from a learned potential's guess (PET-MAD or PET-OMat) where that lies near the starting structure, and from the starting structure too where the guess goes far. A few collinear magnetic orders are tried wherever a moment survives, and the relaxation keeps the starting symmetry unless such an order lowers it. All this is at 0 K, for perfectly ordered crystals, without zero-point energy, spin–orbit coupling or a Hubbard U. VASP gives the energies, forces and stresses, and our own optimiser moves the atoms and the cell, with the stress corrected for the finite cutoff.", "caveats": ["The ground state's runs didn't search the filling of the open d or f shell, so a state of lower energy, perhaps with a gap, may have been missed."]}, "caution": "Some of these results are doubtful; see the notes after them.", "values": {"volume_Å3_per_atom": 21.81, "density_g_per_cm3": 4.59, "formation_energy_eV_per_atom": -1.299, "band_gap_eV": 0.0, "magnetic_order": "antiferromagnetic", "net_spin_moment_μB_per_formula_unit": 0.0, "largest_atomic_spin_moment_μB": 6.68}, "structure": {"cell": {"a": 9.29, "c": 6.066}, "sites": [["Eu", "4e", 0.8447, 0.6553, -0.0001], ["Ge", "4e", 0.8706, 0.3706, 0.5816], ["Zn", "2b", 0.5, 0.5, 0.5], ["S", "8f", 0.6705, 0.4363, 0.7588], ["S", "4e", 0.8648, 0.3648, 0.2218], ["O", "2c", 0, 0.5, 0.7106]], "relaxed_in": "vdW-DF-cx", "starting_structure": "a measured one from the Crystallography Open Database", "before_relaxation": {"space_group": "P-42_1m", "cell": {"a": 9.384, "c": 6.151}, "sites": [["Eu", "4e", 0.8422, 0.6578, 0.002], ["Ge", "4e", 0.8729, 0.3729, 0.5793], ["Zn", "2b", 0.5, 0.5, 0.5], ["S", "8f", 0.6759, 0.4372, 0.7482], ["S", "4e", 0.8651, 0.3651, 0.2311], ["O", "2c", 0, 0.5, 0.6976]]}}, "measured": ["The calculation began from the structure of COD 7249574 (Wang et al., CrystEngComm, 2024, doi:10.1039/D4CE01051E)."], "notes_on_the_results": {"notes": ["Relaxed Eu₂ZnGe₂OS₆: space group P-42_1m, 24 atoms in the primitive cell, 21.81 Å³ per atom, 4.59 g/cm³", "Neighbours: Eu has 1 O at 2.69 Å and 7 S at 2.98 to 3.06 Å. Ge has 1 O at 1.87 Å and 3 S (1 at 2.18 and 2 at 2.23 Å) [GeOS₃ tetrahedron, angles 99 to 118°]. Zn has 4 S at 2.31 Å [ZnS₄ tetrahedron, angles 94 to 118°]. S1 has 1 Ge at 2.23 Å, 1 Zn at 2.31 Å (Ge–S–Zn 108°) and 2 Eu at 2.98 and 3.00 Å. S2 has 1 Ge at 2.18 Å and 3 Eu (2 at 3.02 and 1 at 3.06 Å). O has 2 Ge at 1.87 Å (131° apart) and 2 Eu at 2.69 Å. The shortest Ge–Ge distance is 3.40 Å, Eu–Ge 3.67 Å and Ge–Zn 3.68 Å.", "Formation energy: −1.299 eV per atom, from bcc Eu (space group Im-3m, antiferromagnetic in vdW-DF-cx), hcp Zn (space group P6_3/mmc), Ge (space group Fd-3m), O₂ molecules and orthorhombic S₈ (space group Fddd).", "Magnetism: undecided, since the lowest states are too close to rank with confidence. One has a net moment of 14.0 μB per formula unit, and the results here are for another, which is antiferromagnetic, with no net moment. Spins are parallel out to 4.08 Å, and opposed in all of the Eu–Eu pairs at 4.97 Å and in none at 6.07 Å. The spins form (100) layers 1.8 to 2.9 Å apart, two up and two down. The moments within atomic spheres, whose radii are about 0.4 of each atom's shortest bond and so grow with it, are Eu ±6.68 μB.", "No state is clearly lower than this one, of those found from five collinear starts. On the structure relaxed from parallel spins, rougher runs with fewer k-points give the states these energies in meV per Eu, by the share of Eu–Eu pairs that are opposed: none at 4.08 Å, none at 4.97 Å and all at 6.07 Å, −3.5; none at 4.08 Å, all at 4.97 Å and all at 6.07 Å, −2.9; this order (none at 4.08 Å, all at 4.97 Å and none at 6.07 Å), −2.3; all at 4.08 Å, half at 4.97 Å and none at 6.07 Å, −1.9; parallel, 0. With the full k-points, and relaxed only where that promised a gain, this state lies 2.5 meV per Eu below parallel spins. Relaxing this order promised next to no gain, so its structure is the one to which the parallel start relaxed.", "Band gap (vdW-DF-cx): none, or under 0.05 eV, as the valence and conduction bands touch or nearly do. The density of states at the Fermi level, averaged over about 0.1 eV, is 0.19 per eV per atom. But vdW-DF-cx puts europium's filled 4f states too high, which often closes a gap. The electrons here nearly fill whole bands, so the real crystal may well be a semiconductor."], "on_the_method": {"caveats": ["The density of states at the Fermi level, averaged over about 0.1 eV, is 0.19 per eV per atom. But vdW-DF-cx puts europium's filled 4f states too high, which often closes a gap."]}}, "run_times": {"this_calculation": ["The learned potential PET-OMat, first guess at the structure, which DFT may not use (24 atoms): 8 s on 4 vCPUs (Intel Xeon).", "VASP, vdW-DF-cx single point, 11 runs (spin-polarised): from 3.1 min (24 atoms, 8 k-points, light settings) to 32 min (48 atoms, 54 k-points) on 32 vCPUs, summing to 2.5 h.", "The learned potential PET-OMat, finite-difference Hessian to precondition DFT's relaxation (24 atoms): 7 s on 4 vCPUs (Intel Xeon).", "VASP, vdW-DF-cx relaxation (24 atoms, 54 k-points, spin-polarised, 4 steps): 34 min on 32 vCPUs (AMD EPYC).", "VASP, vdW-DF-cx single point with band energies (24 atoms, 108 k-points, bands at 83 k-points, spin-polarised): 30 min on 32 vCPUs (AMD EPYC).", "Together these used 114 vCPU-hours."]}}